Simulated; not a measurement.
{"formula": "Nd3EuO4Cl4", "space_group": "Pmm2", "property": "effective masses", "method": {"name": "r²SCAN without spin–orbit coupling or phonons, as the bare bands' conductivity masses, averaged over each edge's carriers at 300 K", "program": "Our DFT code and BoltzTraP2 26.3.1"}, "notes": ["A carrier's mass is the harmonic mean over directions.", "The distance to the next band is the least at one k-point, among the states within 0.1 eV of the edge.", "A density-of-states mass is that of one band with both spins which would hold as many carriers.", "Spin–orbit coupling on its heavy atoms can change the masses markedly.", "Real 4f levels, which are left out, can lie within the gap, and then take the place of a band edge.", "The moments are held in their order, which a real crystal may have lost at 300 K. Another order, even of nearly the same energy, can halve or double a heavy mass.", "Values are capped at 50 mₑ. A heavier mass is only rough, and the interpolation's noise can make it far too light.", "Coordinates of k are in the reciprocal axes of the conventional cell.", "The remaining notes are on the crystal's structure and ground state.", "Nd is calculated as trivalent, with its 4f electrons held in the core, so their moment and levels are left out. Its PAW file is pslibrary's, regenerated with an added f projector that was set by agreement with VASP.", "r²SCAN puts Eu's filled 4f levels too high, which narrows the gap of a compound of divalent Eu or closes it, and its volume can be 5% too small. It also binds trivalent Eu too weakly, by about 0.6 eV for each Eu atom beyond its usual error, in our test against measurement.", "Beside the open 4f shell of trivalent Ce, Eu or Yb, the gap in r²SCAN usually opens at the 4f levels, and was 4 to 8 times too narrow in our tests on five oxides.", "r²SCAN can choose the wrong magnetic order, or give one to a crystal that really has none."], "caution": "Some of these results are doubtful; see the notes after them.", "values": {"electron_mass_mₑ": 8.4, "electron_masses_by_direction_mₑ": {"along a": 3.0, "along c": "over 50", "along b": "over 50"}, "electron_density_of_states_mass_mₑ": 6.5, "effective_density_of_conduction_states_at_300_K_per_cm3": 4.1e+20, "conduction_bottom_at": "Γ", "distance_to_the_next_conduction_band_of_its_spin_eV": 4.52, "distance_to_the_conduction_bottom_of_the_other_spin_eV": 3.81, "hole_mass_mₑ": 8.1, "hole_masses_by_direction_mₑ": {"along a": 4.5, "along b": 10, "along c": 18}, "hole_density_of_states_mass_mₑ": 4.4, "effective_density_of_valence_states_at_300_K_per_cm3": 2.3e+20, "valence_top_at": "zone-boundary point k = (0, 0.5, 0.5)", "distance_to_the_next_valence_band_of_its_spin_eV": 0.0, "distance_to_the_valence_top_of_the_other_spin_eV": 0.36}, "structure": {"cell": {"a": 4.023, "b": 8.042, "c": 6.829}, "sites": [["Nd", "1a", 0, 0, 0], ["Nd", "2h", 0.5, 0.2509, 0.3514], ["Eu", "1b", 0, 0.5, 0.0074], ["O", "1c", 0.5, 0, 0.1761], ["O", "1d", 0.5, 0.5, 0.1742], ["O", "2g", 0, 0.2534, 0.175], ["Cl", "1a", 0, 0, 0.5452], ["Cl", "1b", 0, 0.5, 0.5481], ["Cl", "2h", 0.5, 0.2494, 0.8051]], "relaxed_in": "r²SCAN", "starting_structure": "a calculated one, made by putting other elements into a structure from the Materials Project or the Crystallography Open Database and relaxing it with the learned potential PET-OMat"}, "ground_state": {"method": "r²SCAN", "program": "our DFT code", "energy_above_hull_meV_per_atom": 3, "magnetic_order_without_the_4f_moments_of_Nd": "ferromagnetic", "kind_of_order_is_decided_in_this_method": false}, "notes_on_the_results": {"notes": ["Electrons, whose edge lies at Γ: 2.98 mₑ along a, 90 along c and 98 along b, with a harmonic mean of 8.42. Their density-of-states mass, that of one band with both spins which would hold as many carriers as all their valleys do, is 6.46 mₑ. At the edge's own wavevector, the next band of its spin lies 4.52 eV higher. Among the states within 0.1 eV of the edge, that vertical distance is no smaller. The other spin's edge lies about 3.81 eV higher.", "HSE06 puts the valence top at Γ, so the holes' masses may differ from these.", "The gap of these bands, 0.39 eV, is well under HSE06's, 2.86, so their edges may be other states than the real ones, or have other shapes.", "The remaining notes are on the crystal's structure and ground state.", "Its Eu has a moment of about 6 μB, which marks it as trivalent, or nearly so. The real trivalent ion has no moment in its ground state, since its orbital moment, which is left out here, cancels its spin. r²SCAN also puts its one empty majority-spin 4f level at or just above the Fermi level, which closes any real gap or makes it far too narrow.", "The magnetic order is undecided, since the lowest states are too close to rank with confidence."], "on_the_method": {"known_error": "We have no test on magnets or on bands as narrow as its electrons' and holes', whose masses depend strongly on the functional, and whose real carriers often hop as small polarons."}}, "run_times": {"this_property": ["Our DFT code, r²SCAN single point with band energies, 5 runs (12 atoms, 200 k-points, spin-polarised): from 11 s (bands at 54 k-points) to 80 s (bands at 320 k-points) on 16 vCPUs, summing to 3.5 min.", "BoltzTraP2, band interpolation and Boltzmann transport (12 atoms, 7 bands, 284 irreducible k-points): 6 s on 4 vCPUs (AMD EPYC).", "Together these used 56 vCPU-minutes."]}}